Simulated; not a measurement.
{"formula": "Ag4RhF7", "space_group": "F-43m", "property": "piezoelectric response", "method": {"name": "r²SCAN, from the Berry phases and stresses of strained cells, the Born charges and the vibrations at Γ, at 0 K", "program": "dft", "known_error": "In our tests of r²SCAN on three crystals like wurtzite, d₃₃ was 2 to 20% from the measured one, and a soft crystal's coefficients, or those whose electrons' and atoms' parts largely cancel, can be much further off."}, "notes": ["The remaining notes are on the crystal's structure and ground state.", "r²SCAN puts Cu's and Ag's filled d levels too high, so such a compound's gap is typically 1 to 2 eV too narrow, and can close."], "structure": {"cell": {"a": 9.595}, "sites": [["Ag", "16e", 0.3894, 0.3894, 0.3894], ["Rh", "4a", 0, 0, 0], ["F", "4c", 0.25, 0.25, 0.25], ["F", "24f", 0.2072, 0, 0]], "relaxed_in": "r²SCAN", "starting_structure": "a calculated one, made by putting other elements into a structure from the Materials Project or the Crystallography Open Database and relaxing it with the learned potential PET-OMat"}, "values": {"largest_longitudinal_e_C_per_m2": null, "largest_longitudinal_d_pC_per_N": null, "largest_shear_d_pC_per_N": null, "size_of_hydrostatic_d_pC_per_N": null, "largest_longitudinal_g_mV_m_per_N": null, "largest_thickness_coupling_k2_percent": null, "largest_shear_thickness_coupling_k2_percent": null, "largest_clamped_film_e31f_C_per_m2": null, "largest_harvesting_figure_GPa": null, "e_C_per_m2": null, "d_pC_per_N": null}, "ground_state": {"method": "r²SCAN", "program": "dft", "energy_above_hull_meV_per_atom": 108, "magnetic_order": "none"}, "notes_on_the_results": {"notes": ["No reliable coefficients were found. A vibration at Γ is imaginary, at 41i cm⁻¹, so in r²SCAN the crystal would distort, unless zero-point motion or heat holds it. The response to a strain is given only at a minimum. That vibration's kinetic energy is 54% Ag and 46% F. Moving the atoms along the vibration at 41i cm⁻¹ would lower the space group to I-4, R3 or Cm, or further, depending on how its components are combined."]}, "run_times": {"this_property": ["r²SCAN DFPT Γ-point phonons, permittivity and Born charges with their ground state (12 atoms, 6×6×6 k-mesh, further k-points of its own for the field's response): 97 s on 16 vCPUs (AMD EPYC)."]}}